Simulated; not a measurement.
{"formula": "KIn(TeO3)2", "space_group": "Pnma", "property": "a calculation that gave no result", "of": "a U for most anions' p and metals' d shells, and the gap", "method": {"name": "ACBN0, starting from the crystal as relaxed in r²SCAN", "program": "Octopus 16.4", "in_general": "ACBN0 gives most anions' p shells and most metals' filled or filling d shells a U, from their Hartree–Fock energy, self-consistently in PBEsol without spin–orbit coupling. Its orbitals aren't orthogonalised, which can change gaps by 1 eV. A magnet starts from its ground state's order, and its orbitals' states aren't searched. On 67 crystals, four magnetic, our tests missed measured gaps by 0.5 eV on average, and by up to 2.4. Our own scripts read the gaps from them."}, "notes": ["Its times may leave out other runs that it had begun."], "structure": {"cell": {"a": 13.387, "b": 5.852, "c": 8.313}, "sites": [["K", "4c", 0.129, 0.25, 0.0024], ["In", "4c", 0.4064, 0.25, 0.7891], ["Te", "4c", 0.1978, 0.25, 0.5122], ["Te", "4c", 0.4255, 0.25, 0.2137], ["O", "4c", 0.3363, 0.25, 0.5531], ["O", "4c", 0.4878, 0.25, 0.012], ["O", "8d", 0.0051, 0.5078, 0.8064], ["O", "8d", 0.2023, 0.005, 0.3676]], "relaxed_in": "r²SCAN", "starting_structure": "a measured one from the Crystallography Open Database"}, "notes_on_the_results": {"notes": ["The calculation was stopped at our limit on time or memory, which doesn't show that ACBN0 fails here."]}, "run_times": {"this_calculation": ["Octopus, PBEsol ACBN0 self-consistent DFT+U ground state, unfinished (40 atoms, 16 k-points, 36×50×80 real-space grid): 14 min on 32 vCPUs (Intel Xeon)."]}}